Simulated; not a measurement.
{"formula": "CoSi64", "space_group": "R-3m", "property": "relaxed structure and formation energy", "method": {"name": "r²SCAN", "program": "dft", "known_error": "On alloys and other crystals with few anions or none in our tests, it missed measured formation enthalpies by 0.05 eV per atom and volumes by 1.5% on average. Its competing phases and elements may have used any of our builds. Put on one zero, their energies agreed within 0.13 meV per atom in nine of ten, but about one magnetic run in fifty ended in another state."}, "notes": ["A learned potential took the relaxation's first steps, and DFT finished it. No distortion of lower symmetry was looked for, except any that an order of spins or orbitals brings, so the crystal may be unstable against one.", "The hull is built from a list of measured and predicted phases of these elements, in the same method. Most of those were relaxed by a learned potential and then loosely by DFT, which in a few left the potential's cell as it was.", "In our tests the cohesive energies of 22 transition metals missed by 0.4 eV per atom on average, and a compound carries its elements' errors in proportion.", "A label such as Si1 counts that element's sites, in the structure's order.", "The formation energy is relative to ferromagnetic fcc Co (lower in r²SCAN than its usual form) and diamond Si.", "Our list of phases has no other structure of this formula, so none was compared.", "r²SCAN puts the magnetic metals Cr, Fe and Co too low in energy beside many of their compounds, so one that has been made can seem unstable, most of all where that element is among its competing phases. In our tests, the formation energies of CoSb, Co₂P, Zr₂Co, HfCo₂, FeGe, FeSi and Cr₃Si lay about 0.1 to 0.2 eV per atom above measured ones, but those of Pt's alloys with Cr or Fe (CrPt₃, FePt, FePt₃ and Fe₃Pt) lay about as far below.", "In an intermetallic compound, boride, carbide or silicide of a transition metal, the gap in r²SCAN can be too wide as well as too narrow.", "r²SCAN can choose the wrong magnetic order, or give one to a crystal that really has none."], "caution": "Some of these results are doubtful; see the notes after them.", "structure": {"cell": {"a": 15.419, "c": 18.889}, "sites": [["Co", "3a", 0, 0, 0], ["Si", "6c", 0, 0, 0.1865], ["Si", "6c", 0, 0, 0.3117], ["Si", "18h", 0.0832, 0.9168, 0.3538], ["Si", "18h", 0.0831, 0.9169, 0.4788], ["Si", "18h", 0.0839, 0.9161, 0.8538], ["Si", "18h", 0.0857, 0.9143, 0.9786], ["Si", "18h", 0.1672, 0.8328, 0.0228], ["Si", "18h", 0.1666, 0.8334, 0.1474], ["Si", "36i", 0.0003, 0.2504, 0.8118], ["Si", "36i", 0.0002, 0.2501, 0.687]], "relaxed_in": "r²SCAN", "before_relaxation": {"source": "a calculated one from the Open Quantum Materials Database", "space_group": "R-3m", "cell": {"a": 15.459, "c": 18.983}, "sites": [["Co", "3a", 0, 0, 0], ["Si", "6c", 0, 0, 0.1866], ["Si", "6c", 0, 0, 0.3118], ["Si", "18h", 0.0832, 0.9168, 0.3541], ["Si", "18h", 0.0833, 0.9167, 0.4789], ["Si", "18h", 0.0839, 0.9161, 0.8527], ["Si", "18h", 0.0847, 0.9153, 0.9769], ["Si", "18h", 0.1663, 0.8337, 0.0228], ["Si", "18h", 0.1663, 0.8337, 0.1475], ["Si", "36i", 0.0005, 0.2507, 0.8114], ["Si", "36i", 0.0006, 0.2505, 0.6868]]}}, "values": {"formation_energy_eV_per_atom": 0.025, "energy_above_hull_meV_per_atom": 44, "cohesive_energy_eV_per_atom": 4.64, "band_gap_eV": 0.34, "density_g_per_cm3": 2.38, "volume_Å3_per_atom": 19.94, "magnetic_order": "ferromagnetic", "kind_of_order_is_decided_in_this_method": false, "net_moment_μB_per_formula_unit": 1.0, "dimensions_of_bonding": 3, "is_polar": false, "nearest_neighbours_Å": {"Co–Si": 2.32, "Si–Si": 2.33}, "neighbours": {"Co": "6 Si at 2.32 Å", "Si1, Si2, Si3, Si4, Si5, Si7, Si8, Si9 and Si10": "4 Si at 2.33 to 2.37 Å [tetrahedron]", "Si6": "1 Co at 2.32 Å and 4 Si (1 at 2.33, 1 at 2.36 and 2 at 2.43 Å)"}, "lowest_mixture_of_other_formulas": [{"formula": "Si", "share_of_atoms": 0.954}, {"formula": "CoSi2", "space_group": "Fm-3m", "share_of_atoms": 0.046, "formation_energy_eV_per_atom": -0.401, "structure_is_from": "the Materials Project"}], "energy_above_that_mixture_meV_per_atom": 44}, "notes_on_the_results": {"notes": ["Another state ties with parallel spins, which are shown by convention.", "The magnetic order is undecided, since the lowest states are too close to rank with confidence. The spins lie 10.9 Å or more apart and hardly couple, so they would be paramagnetic at all but the lowest temperatures.", "The gap depends on the order: in r²SCAN and on the same k-points, another state, with opposed spins and no net moment, has a gap that is 0.06 eV wider.", "Whether the band gap is direct is left open, since the calculated cell is nearly 32 copies of a smaller one, whose bands it folds together."]}, "run_times": {"relaxation_and_ground_state": ["The learned potential PET-OMat, first guess at the structure, which DFT may not use (65 atoms): 13 s on 4 vCPUs (AMD EPYC).", "r²SCAN single point, 10 runs: from 10 s (65 atoms, 3×3×3 k-mesh, light settings) to 66 s (130 atoms, 16 k-points, spin-polarised) on 16 vCPUs (AMD EPYC), summing to 4.7 min.", "r²SCAN relaxation (65 atoms, 3×3×3 k-mesh, spin-polarised, 4 steps): 32 s on 16 vCPUs (AMD EPYC).", "r²SCAN single point with band energies, 4 runs (65 atoms, 32 k-points, spin-polarised): from 39 s (bands at 12 k-points) to 69 s (bands at 31 k-points) on 16 vCPUs (AMD EPYC), summing to 3.7 min.", "r²SCAN single point (65 atoms, 32 k-points, spin-polarised): 74 s on 16 vCPUs (AMD EPYC).", "Together these used 2.7 vCPU-hours."]}}